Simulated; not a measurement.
{"formula": "Cu2InGaTe4", "space_group": "I-42m", "property": "phonon spectrum", "method": {"name": "harmonic phonons by finite displacements in r²SCAN+rVV10", "program": "The DFT code for the forces and phonopy 4.13 for the interpolation, with our own scripts for the force constants and sums", "known_error": "In our tests of r²SCAN on insulators without moments, the highest optical frequency at Γ, without any longitudinal shift, was typically 1.3% from the measured one (91 crystals) and the entropy at 298 K 1.2% (62), with nine in ten within about 6 and 4%, but one soft polar mode was 30% too low."}, "notes": ["The force constants are from frozen waves at 4 distinct wavevectors, on a superlattice that is at least 12 Å across.", "The LO–TO splitting is from Born charges and ε∞ found by perturbation theory with r²SCAN.", "The optical frequencies at Γ are without the shift of the longitudinal modes.", "The sums over the modes are given whether or not the crystal survives to each temperature, and leave out anharmonicity and thermal expansion.", "An instability between the calculated wavevectors could be missed, as could a weak one to a uniform strain.", "The Debye temperature is that of a Debye spectrum with the same mean frequency, and can lie far from the usual one, which rests on the sound waves.", "The dispersion's lines are in the reciprocal axes of the conventional cell, and run from Γ up to the wave that doubles the primitive cell. A point with * is interpolated, which is least sure for the lowest branches, and can make a real mode imaginary. At ζ = 0 the longitudinal modes have their shift for that direction.", "Wavevectors q are in the reciprocal axes of the conventional cell.", "The values leave out spin–orbit coupling.", "The remaining notes are on the crystal's structure and ground state.", "The ground state's two gaps alone don't show whether spin–orbit coupling has inverted the bands.", "r²SCAN+rVV10 puts Cu's and Ag's filled d levels too high, so such a compound's gap is typically 0.6 to 1.1 eV too narrow, and can close.", "With spin–orbit coupling a gap in r²SCAN+rVV10 is usually too narrow, unless the bands are inverted, so it needn't be nearer the real one than the gap without."], "values": {"has_imaginary_modes": false, "highest_frequency_cm-1": 227, "optical_frequencies_at_gamma_cm-1": [49, 49, 65, 68, 76, 76, 133, 136, 143, 146, 148, 148, 169, 169, 172, 174, 174, 181, 192, 192, 219], "highest_longitudinal_frequency_at_gamma_cm-1": 226, "frequencies_at_zone_boundary_cm-1": {"q = (1/2, 1/2, 0)": [37, 38, 40, 43, 43, 49, 69, 71, 109, 117, 128, 136, 157, 160, 161, 163, 166, 168, 174, 176, 182, 192, 197, 221], "q = (0, 0, 1)": [42, 42, 48, 48, 50, 52, 62, 62, 88, 95, 146, 148, 156, 156, 157, 166, 167, 167, 175, 175, 176, 196, 196, 227], "q = (1/2, 0, 1/2)": [45, 47, 57, 57, 58, 63, 74, 75, 95, 97, 123, 128, 146, 149, 167, 169, 172, 173, 173, 177, 177, 198, 200, 210]}, "dispersion_cm-1": {"(ζ, 0, 0)": {"ζ = 0": [0, 0, 0, 49, 50, 65, 68, 76, 76, 133, 136, 143, 146, 148, 149, 169, 172, 173, 174, 177, 181, 192, 201, 219], "ζ = 1/4*": [27, 32, 46, 55, 57, 61, 64, 75, 75, 126, 126, 139, 142, 150, 157, 169, 173, 173, 176, 177, 178, 195, 201, 214], "ζ = 1/2*": [44, 49, 52, 52, 66, 69, 71, 71, 89, 109, 114, 132, 144, 151, 166, 170, 172, 173, 174, 176, 177, 198, 201, 210], "ζ = 3/4*": [44, 50, 52, 52, 55, 59, 64, 66, 92, 101, 126, 139, 151, 154, 167, 167, 171, 172, 173, 174, 176, 196, 198, 219], "ζ = 1": [42, 42, 48, 48, 50, 52, 62, 62, 88, 95, 146, 148, 156, 156, 157, 166, 167, 167, 175, 175, 176, 196, 196, 227]}, "(ζ, ζ, 0)": {"ζ = 0": [0, 0, 0, 49, 50, 65, 68, 76, 76, 133, 136, 143, 146, 148, 149, 169, 172, 173, 174, 177, 181, 192, 201, 219], "ζ = 1/8*": [15, 22, 36, 50, 56, 63, 65, 75, 76, 130, 130, 142, 143, 151, 152, 168, 174, 174, 174, 175, 180, 193, 201, 217], "ζ = 1/4*": [28, 42, 50, 52, 57, 66, 68, 69, 73, 125, 128, 135, 145, 155, 157, 167, 173, 174, 176, 176, 177, 194, 200, 215], "ζ = 3/8*": [37, 44, 46, 48, 49, 53, 61, 75, 94, 126, 127, 133, 151, 158, 160, 166, 170, 170, 174, 176, 180, 195, 196, 219], "ζ = 1/2": [37, 38, 40, 43, 43, 49, 69, 71, 109, 117, 128, 136, 157, 160, 161, 163, 166, 168, 174, 176, 182, 192, 197, 221]}, "(0, 0, ζ)": {"ζ = 0": [0, 0, 0, 49, 49, 65, 68, 76, 76, 133, 136, 144, 146, 148, 148, 169, 169, 172, 174, 174, 184, 192, 192, 226], "ζ = 1/4*": [14, 14, 24, 49, 49, 63, 65, 74, 74, 135, 136, 137, 150, 150, 151, 169, 169, 171, 174, 174, 183, 193, 193, 226], "ζ = 1/2*": [27, 27, 47, 50, 50, 59, 60, 69, 69, 124, 139, 142, 152, 152, 154, 168, 168, 170, 174, 174, 181, 194, 194, 226], "ζ = 3/4*": [37, 37, 49, 49, 52, 54, 64, 64, 71, 110, 144, 146, 155, 155, 156, 168, 168, 168, 175, 175, 178, 195, 195, 226], "ζ = 1": [42, 42, 48, 48, 50, 52, 62, 62, 88, 95, 146, 148, 156, 156, 157, 166, 167, 167, 175, 175, 176, 196, 196, 227]}}, "density_of_states": {"bin_width_cm-1": 20, "percent_of_modes": [0, 4, 18, 12, 2, 4, 9, 10, 28, 8, 4, 1]}, "mean_frequency_cm-1": 125, "mean_frequency_by_element_cm-1": {"Cu": 127, "In": 116, "Ga": 160, "Te": 118}, "debye_temperature_of_the_mean_frequency_K": 241, "widest_gap_cm-1": 9, "branch_groups": [{"branches": 21, "range_cm-1": [0, 184], "kinetic_energy_percent": {"Te": 52, "Cu": 28, "In": 14}}, {"branches": 2, "range_cm-1": [192, 201], "kinetic_energy_percent": {"Ga": 63, "Te": 35}}, {"branches": 1, "range_cm-1": [210, 227], "kinetic_energy_percent": {"Ga": 69, "Te": 29}}], "zero_point_energy_meV_per_atom": 23.3, "vibrational_free_energy_meV_per_atom": {"50 K": 22, "100 K": 16, "200 K": -10, "298 K": -48, "600 K": -207, "1000 K": -478}, "vibrational_entropy_J_per_K_mol_atoms": {"50 K": 7.0, "100 K": 17.3, "200 K": 32.0, "298 K": 41.4, "600 K": 58.5, "1000 K": 71.2}, "isochoric_heat_capacity_J_per_K_mol_atoms": {"50 K": 10.7, "100 K": 18.7, "200 K": 23.0, "298 K": 24.1, "600 K": 24.7, "1000 K": 24.9}, "isochoric_specific_heat_at_298_K_J_per_g_K": 0.234, "mean_on_site_force_constant_N_per_m": {"Cu": 69, "In": 114, "Ga": 122, "Te": 128}, "rms_displacement_along_one_axis_at_298_K_Å": {"Cu": 0.131, "In": 0.116, "Ga": 0.11, "Te": 0.106}, "rms_displacement_along_one_axis_at_0_K_Å": {"Cu": 0.052, "In": 0.042, "Ga": 0.045, "Te": 0.039}, "rms_displacement_by_axis_at_298_K_Å": {"Cu": {"c": 0.135, "perpendicular to c": 0.129}, "In": {"c": 0.118, "perpendicular to c": 0.115}, "Ga": {"c": 0.107, "perpendicular to c": 0.111}, "Te": {"c": 0.103, "perpendicular to c": 0.107}}}, "structure": {"cell": {"a": 6.108, "c": 12.145}, "sites": [["Cu", "4d", 0, 0.5, 0.25], ["In", "2a", 0, 0, 0], ["Ga", "2b", 0, 0, 0.5], ["Te", "8i", 0.2376, 0.2376, 0.3631]], "relaxed_in": "r²SCAN+rVV10", "starting_structure": "a calculated one from the Alexandria database"}, "ground_state": {"method": "r²SCAN+rVV10", "program": "dft", "energy_above_hull_meV_per_atom": 4, "magnetic_order": "none"}, "notes_on_the_results": {"notes": ["The zone's boundary is listed only where a wave doubles the cell. The softest mode there has 62% of its kinetic energy on Te and 38% on Cu, and moves the atoms mostly perpendicular to c. Cu moves furthest."]}, "run_times": {"this_property": ["r²SCAN+rVV10 single point (8 atoms, 256 k-points): 31 s on 4 vCPUs (AMD EPYC).", "r²SCAN+rVV10 single point, 34 runs: from 14 s (8 atoms, 256 k-points) to 49 s (16 atoms, 128 k-points) on 16 vCPUs (AMD EPYC), summing to 20 min.", "r²SCAN DFPT permittivity and Born charges with their ground state (8 atoms, 200 k-points, further k-points of its own for the field's response): 75 s on 16 vCPUs (AMD EPYC).", "phonopy, phonon spectrum and thermal properties from given force constants (8 atoms): 2 s on 4 vCPUs (AMD EPYC).", "phonopy, phonon density of states from given force constants (8 atoms): 2 s on 4 vCPUs (AMD EPYC).", "phonopy, phonon dispersion from given force constants (8 atoms): 1 s on 4 vCPUs (AMD EPYC).", "Together these used 5.6 vCPU-hours."]}}